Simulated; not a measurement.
{"formula": "CoFe2(AsO4)2(OH)2·4H2O", "space_group": "P2_1/c", "property": "electric field gradients and quadrupole couplings", "method": {"name": "r²SCAN+U (U = 2.3 eV on Co and 2.5 eV on Fe)", "program": "dft", "known_error": "In our tests on 74 crystals, none a known magnet or with a U, 83 quadrupole couplings lay typically 10% from the measured ones, but small ones can be far off, and in four salts with nearly degenerate d orbitals Fe's Mössbauer splittings were mostly 1.6 to 3 times too large."}, "notes": ["The gradients are for atoms at rest. Vzz is the tensor's principal value of largest size. A coupling is the size of eQVzz/h, for the isotope's tabulated quadrupole moment Q (Stone, IAEA, INDC(NDS)-0833, 2021). A site's number counts its element's sites in the structure's order.", "The gradients are those of the magnetic state, whose order, uneven filling of the orbitals or slight distortion can give a site a gradient or an asymmetry that the structure's symmetry forbids. Where it makes a site's atoms differ, the largest is given. An NQR line leaves out the hyperfine field of that order, which would split it.", "Our tests had no ²H. Where water or a CH₃, NH₃ or NH₄ group turns, a measured coupling is an average, and can be far smaller.", "The remaining notes are on the crystal's structure and ground state.", "In our tests on oxides, the gap in r²SCAN with a U missed measured ones by 0.5 eV on average, and was about as often too wide as too narrow.", "r²SCAN+U can choose the wrong magnetic order, or give one to a crystal that really has none."], "caution": "Some of these results are doubtful; see the notes after them.", "values": {"sites": {"Co": {"Vzz_1e21_V_per_m2": 9.73, "asymmetry": 0.44, "isotope": "59Co", "quadrupole_coupling_size_MHz": 98.8, "highest_NQR_line_MHz": 20.7}, "Fe": {"Vzz_1e21_V_per_m2": 1.93, "asymmetry": 0.99}, "H1": {"Vzz_1e21_V_per_m2": 3.67, "asymmetry": 0.13, "isotope": "2H", "quadrupole_coupling_size_MHz": 0.254, "highest_NQR_line_MHz": 0.198}, "H2": {"Vzz_1e21_V_per_m2": 3.15, "asymmetry": 0.14, "isotope": "2H", "quadrupole_coupling_size_MHz": 0.218, "highest_NQR_line_MHz": 0.171}, "H3": {"Vzz_1e21_V_per_m2": 3.42, "asymmetry": 0.15, "isotope": "2H", "quadrupole_coupling_size_MHz": 0.237, "highest_NQR_line_MHz": 0.186}, "H4": {"Vzz_1e21_V_per_m2": 3.53, "asymmetry": 0.13, "isotope": "2H", "quadrupole_coupling_size_MHz": 0.244, "highest_NQR_line_MHz": 0.191}, "H5": {"Vzz_1e21_V_per_m2": 3.48, "asymmetry": 0.08, "isotope": "2H", "quadrupole_coupling_size_MHz": 0.24, "highest_NQR_line_MHz": 0.185}, "As": {"Vzz_1e21_V_per_m2": -5.73, "asymmetry": 0.87, "Vzz_axis": "towards a neighbouring O", "isotope": "75As", "quadrupole_coupling_size_MHz": 43.1, "highest_NQR_line_MHz": 24.1}, "O1": {"Vzz_1e21_V_per_m2": -14.5, "asymmetry": 0.67, "isotope": "17O", "quadrupole_coupling_size_MHz": 8.95, "highest_NQR_line_MHz": 2.5}, "O2": {"Vzz_1e21_V_per_m2": -12.6, "asymmetry": 0.76, "isotope": "17O", "quadrupole_coupling_size_MHz": 7.82, "highest_NQR_line_MHz": 2.15}, "O3": {"Vzz_1e21_V_per_m2": 13.3, "asymmetry": 0.35, "isotope": "17O", "quadrupole_coupling_size_MHz": 8.23, "highest_NQR_line_MHz": 2.41}, "O4": {"Vzz_1e21_V_per_m2": 13.2, "asymmetry": 0.49, "isotope": "17O", "quadrupole_coupling_size_MHz": 8.18, "highest_NQR_line_MHz": 2.35}, "O5": {"Vzz_1e21_V_per_m2": 12.2, "asymmetry": 0.36, "isotope": "17O", "quadrupole_coupling_size_MHz": 7.56, "highest_NQR_line_MHz": 2.22}, "O6": {"Vzz_1e21_V_per_m2": 11.6, "asymmetry": 0.62, "isotope": "17O", "quadrupole_coupling_size_MHz": 7.2, "highest_NQR_line_MHz": 2.03}, "O7": {"Vzz_1e21_V_per_m2": -8.97, "asymmetry": 0.94, "isotope": "17O", "quadrupole_coupling_size_MHz": 5.55, "highest_NQR_line_MHz": 1.48}}}, "structure": {"cell": {"a": 10.297, "b": 9.607, "c": 5.582, "beta": 94.07}, "sites": [["Co", "2a", 0, 0, 0], ["Fe", "4e", 0.453, 0.1365, 0.3379], ["H", "4e", 0.0206, 0.745, 0.8206], ["H", "4e", 0.1266, 0.5514, 0.9504], ["H", "4e", 0.128, 0.2151, 0.2105], ["H", "4e", 0.2171, 0.5775, 0.7423], ["H", "4e", 0.4164, 0.6601, 0.5156], ["As", "4e", 0.2946, 0.0693, 0.8261], ["O", "4e", 0.0457, 0.1952, 0.1179], ["O", "4e", 0.1275, 0.5894, 0.7861], ["O", "4e", 0.147, 0.0035, 0.7564], ["O", "4e", 0.2927, 0.2452, 0.8194], ["O", "4e", 0.3531, 0.0072, 0.0985], ["O", "4e", 0.3995, 0.014, 0.6184], ["O", "4e", 0.4628, 0.7301, 0.4265]], "relaxed_in": "r²SCAN+U (U = 2.3 eV on Co and 2.5 eV on Fe)", "starting_structure": "a calculated one from the Materials Project"}, "ground_state": {"method": "r²SCAN+U", "program": "dft", "energy_above_hull_meV_per_atom": 0, "magnetic_order": "ferrimagnetic", "kind_of_order_is_decided_in_this_method": false}, "notes_on_the_results": {"notes": ["By Löwdin's projections, As's p orbital along the axis of Vzz holds 0.67 electrons, and the two across it 0.67 each on average. These counts move charge from anions to cations, so they compare only between sites with like neighbours, and to about 0.03 electron. In our tests an imbalance of under 0.2 electron followed the gradient poorly.", "Where the asymmetry is near 1, Vzz's sign and axis say little.", "The remaining notes are on the crystal's structure and ground state.", "Learned potentials relaxed some other structures of this formula and put them higher, and DFT didn't calculate them, so one may still be lower.", "The magnetic order is undecided, since the lowest states are too close to rank with confidence.", "The electrons with a U may settle in several states, and this is the lowest that a search found in this cell."]}, "run_times": {"this_property": ["r²SCAN+U single point with electric field gradients (58 atoms, 84 k-points, spin-polarised): 4.7 min on 16 vCPUs (AMD EPYC).", "r²SCAN+U single point (58 atoms, 84 k-points, spin-polarised): 4.5 min on 16 vCPUs (AMD EPYC).", "Together these used 2.4 vCPU-hours."]}}